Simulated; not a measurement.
{"formula": "BaNi2In2", "space_group": "P4/nmm", "property": "Bader charges", "method": {"name": "r²SCAN, with Bader's analysis of the density", "program": "our DFT code", "known_error": "In our tests on over 100 crystals, our DFT code's and VASP's mean charges of an element differed by 0.01 e in the median, and by about 0.3 e at most, in perchlorates, where our DFT code's match a calculation with all the electrons."}, "notes": ["Sites are numbered by element in the order of the structure's list, and are given only where an element's atoms differ by 0.05 e or more.", "A Bader charge is not an oxidation state: in a salt it's usually smaller, and in an alloy it also counts how the atoms share the space.", "Our own script averages the atoms' charges, and gives any maximum of the density on a bond between two like atoms of a non-metal or metalloid to those atoms.", "Electrons between the atoms, as in an electride, count as an atom's unless the density has a maximum there."], "values": {"mean_charges_e": {"Ba": 1.21, "Ni": -0.57, "In": -0.04}, "charges_of_unlike_sites_e": {"Ni1": -0.5, "Ni2": -0.64, "In1": 0.01, "In2": -0.08}, "mean_basin_volumes_Å3": {"Ba": 25.9, "Ni": 19.3, "In": 23.8}}, "structure": {"origin_choice": 2, "cell": {"a": 4.651, "c": 10.37}, "sites": [["Ba", "2c", 0.25, 0.25, 0.2356], ["Ni", "2a", 0.75, 0.25, 0], ["Ni", "2c", 0.25, 0.25, 0.6258], ["In", "2b", 0.75, 0.25, 0.5], ["In", "2c", 0.25, 0.25, 0.8864]], "relaxed_in": "r²SCAN", "starting_structure": "a calculated one from the Open Quantum Materials Database"}, "ground_state": {"method": "r²SCAN", "program": "our DFT code", "energy_above_hull_meV_per_atom": 195, "magnetic_order": "none"}, "run_times": {"this_property": ["Our DFT code, r²SCAN single point with Bader charges (10 atoms, 384 k-points): 63 s on 4 vCPUs (Intel Xeon)."]}}